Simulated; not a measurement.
{"formula": "PbCuSF", "space_group": "P4/nmm", "property": "spin–orbit splittings at the band edges", "method": {"name": "r²SCAN with spin–orbit coupling", "program": "dft", "known_error": "In our tests on 11 semiconductors with no atom heavier than tellurium, r²SCAN's split-off energies were typically 5% under the measured ones (in Carrier and Wei, arXiv:cond-mat/0403409), while its gaps are usually too narrow, and its spin splittings have had only one test against measurement (Sakano et al., arXiv:1205.3005)."}, "notes": ["The bands, and so the gap, were made self-consistent with spin–orbit coupling, with no atom moved.", "The crystal has an inversion, which with time reversal keeps every level twofold, so no band's spins are split.", "Coordinates of k are in the reciprocal axes of the conventional cell.", "The remaining notes are on the crystal's structure and ground state.", "r²SCAN puts Cu's and Ag's filled d levels too high, so such a compound's gap is typically 0.6 to 1.1 eV too narrow, and can close.", "With spin–orbit coupling a gap in r²SCAN is usually too narrow, so it needn't be nearer the real one than the gap without."], "values": {"r²SCAN_gap_without_the_coupling_eV": 1.32, "r²SCAN_gap_with_the_coupling_eV": 1.07, "valence_top_at": "near k = (0.14, 0.14, 0.48)", "conduction_bottom_at": "near k = (0.33, 0.33, 0.5)", "valence_spin_splitting_meV": 0, "valence_spin_splitting_coefficient_α_eV_Å": 0, "conduction_spin_splitting_meV": 0, "conduction_spin_splitting_coefficient_α_eV_Å": 0}, "structure": {"origin_choice": 2, "cell": {"a": 3.937, "c": 8.819}, "sites": [["Pb", "2c", 0.25, 0.25, 0.3232], ["Cu", "2a", 0.75, 0.25, 0], ["S", "2c", 0.25, 0.25, 0.8431], ["F", "2b", 0.75, 0.25, 0.5]], "relaxed_in": "r²SCAN", "starting_structure": "a calculated one, made by putting other elements into a structure from the Materials Project or the Crystallography Open Database and relaxing it with the learned potential PET-OMat"}, "ground_state": {"method": "r²SCAN", "program": "dft", "energy_above_hull_meV_per_atom": 13, "magnetic_order": "none"}, "notes_on_the_results": {"notes": ["Without the coupling, neither edge is a threefold level that lies clear of the other bands, so no split-off energy is given."]}, "run_times": {"this_property": ["r²SCAN+SOC single point with band energies (8 atoms, 64 k-points, with a search for the band edges over many further k-points): 9 s on 16 vCPUs (Intel Xeon)."]}}